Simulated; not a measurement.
{"material": "amorphous Ga₀.₉Y₀.₁O₁.₅ on monolayer WSe₂", "family": "amorphous insulators on monolayer channels", "design": {"channel": "WSe2", "host": "Ga", "guest": "Y", "share": 0.1, "nitrogen": 0}, "what": "one periodic stack of amorphous Ga₀.₉Y₀.₁O₁.₅ and monolayer WSe₂, with two interfaces", "formula": "Ga52W12Y6H8O91Se24", "method": "A stack is periodic, with one perfect trigonal prismatic sheet of 12 formula units between the two faces of a film of the insulator. The film was melted and quenched alone by the learned potential PET-MAD, with every mass set to 25 u, and four hydrogens on each face, which extra anions balance (two H₂O in an oxide). Restraints kept it within 21 Å, the anions apart, and each hydrogen on an anion near its face. That potential, with D3's dispersion, laid the sheet on the film and set the stack's height. Then r²SCAN+rVV10 relaxed its atoms for up to about eight steps at Γ, and r²SCAN at one other k-point lined up the sheet and the film's middle by the potentials at their atoms. The insulator's edges are medians over 6 cells of the glass alone, which PET-MAD quenched and r²SCAN relaxed. They are from PBE0 with 1/ε∞ of exact exchange, in one snapshot of PET-MAD's zero-point and 300 K vibrations. The sheet is cut from the 2H crystal, as r²SCAN+rVV10 relaxes that. Its edges are the free sheet's in HSE06, each moved as spin–orbit coupling moves r²SCAN's. The code is our DFT code, but for the crystal, the spin–orbit shifts and the glass's ε∞, which are VASP's.", "check_against_measurements": {"summary": "This method failed its check, against 20 barriers for holes by photoemission on MoS₂ and WS₂ of one or more layers. A change of insulator was 1.31 eV off (root mean square), where 0.5 was allowed and predicting no change gives 1.28. The values were 1.0 eV off, and the worst, one each of TiO₂ and ZnO, 2.5 eV. Three changes of channel on silica were 0.95 eV off, against 0.57. Six conduction edges by internal photoemission were from 0.4 eV too low to 1.4 eV too high. These figures are from before hydrogen was tethered to the anions in the melt. The channel's gap, which the barrier for electrons subtracts, is unchecked, as are the density, the permittivity and the bonds.", "properties": {}}, "caveats": ["The barriers rest on the dipoles of the film's faces, which the potential and the assumed amount of hydrogen set, and the standard errors leave that out. The potential feels no long-range field, and nothing keeps a film unpolarised. So a stack's barriers are for the film's middle, between faces whose own can differ by 2 eV. An insulator that is grown on a sheet may meet it quite differently, and its screening of the sheet's gap isn't included.", "A stack has a gap if r²SCAN gives it over 0.3 eV at its one k-point. The others are averaged in, and the mean is unsound if they are the majority.", "By our own rule, a cell is partly crystallised if its cations' strongest Bragg peak is over half a perfect crystal's. Glassy ones have 0.15 to 0.4 of it, and some lie between.", "The hybrid's gaps of these glasses can miss those of real films by about 2 eV either way. Silica's is 9.9 eV against a measured 8.9 (Afanas'ev and Stesmans, 2000).", "The quick quench leaves defects in some films, such as molecules of water, or silicon with under four anions."], "this_stack": {"electron_barrier_ev": -0.247, "hole_barrier_ev": 3.369, "r2scan_gap_at_one_k_point_ev": 1.575}, "mean_of_all_stacks": {"electron_barrier_ev": -0.143, "hole_barrier_ev": 3.255, "percent_with_a_gap": 100.0}, "partly_crystallised": false, "strongest_bragg_peak_of_the_cations": 0.225, "closest_pair_across_without_hydrogen": {"atoms": "Se–O", "angstrom": 3.14}, "hydrogens_on_no_anion": 0, "quench_ps": 15.0, "structure_from_learned_potential": {"lattice_angstrom": [[11.424, 0.0, 0.0], [-5.712, 9.894, 0.0], [0.0, 0.0, 27.615]], "sites_fractional": [["W", 0.1591, 0.639, 0.0578], ["Se", 0.827, 0.3049, 0.997], ["Se", 0.8255, 0.3059, 0.1179], ["W", 0.3261, 0.9719, 0.0576], ["Se", 0.9932, 0.639, 0.9972], ["Se", 0.9916, 0.6382, 0.1177], ["W", 0.1586, 0.1386, 0.0581], ["Se", 0.8256, 0.8058, 0.9976], ["Se", 0.8253, 0.8043, 0.1178], ["W", 0.3255, 0.473, 0.0576], ["Se", 0.9914, 0.1373, 0.9987], ["Se", 0.9923, 0.1389, 0.1185], ["W", 0.4918, 0.8052, 0.0575], ["Se", 0.158, 0.472, 0.9979], ["Se", 0.1591, 0.4724, 0.1181], ["W", 0.4925, 0.3055, 0.0572], ["Se", 0.1591, 0.9725, 0.9977], ["Se", 0.1594, 0.9719, 0.1178], ["W", 0.6585, 0.6385, 0.0573], ["Se", 0.3245, 0.3053, 0.9974], ["Se", 0.3264, 0.3064, 0.1176], ["W", 0.8249, 0.9714, 0.0584], ["Se", 0.4919, 0.6388, 0.9971], ["Se", 0.4925, 0.6389, 0.1176], ["W", 0.6597, 0.1392, 0.0577], ["Se", 0.3254, 0.8048, 0.9974], ["Se", 0.3258, 0.8058, 0.118], ["W", 0.8258, 0.4717, 0.0571], ["Se", 0.4935, 0.1392, 0.9975], ["Se", 0.4924, 0.1393, 0.1176], ["W", 0.9923, 0.805, 0.0577], ["Se", 0.6591, 0.4723, 0.9968], ["Se", 0.6588, 0.4712, 0.1168], ["W", 0.992, 0.3051, 0.058], ["Se", 0.6594, 0.972, 0.9976], ["Se", 0.6578, 0.972, 0.1181], ["O", 0.7829, 0.3146, 0.7786], ["Ga", 0.9169, 0.3606, 0.3988], ["Ga", 0.8444, 0.332, 0.6664], ["O", 0.8461, 0.7128, 0.2926], ["O", 0.2025, 0.7222, 0.3869], ["Ga", 0.6738, 0.5723, 0.2736], ["O", 0.0153, 0.6756, 0.4623], ["O", 0.1667, 0.4062, 0.5921], ["O", 0.0784, 0.4679, 0.438], ["O", 0.2989, 0.3633, 0.7423], ["O", 0.9753, 0.0739, 0.415], ["O", 0.8735, 0.4846, 0.6302], ["Ga", 0.4679, 0.8217, 0.7839], ["Ga", 0.871, 0.838, 0.341], ["Ga", 0.9804, 0.6342, 0.687], ["Y", 0.0523, 0.208, 0.7242], ["O", 0.8255, 0.2013, 0.4423], ["O", 0.5007, 0.3327, 0.7654], ["Ga", 0.1074, 0.0174, 0.8066], ["Ga", 0.7426, 0.7065, 0.709], ["O", 0.3567, 0.9747, 0.8998], ["O", 0.3913, 0.1832, 0.6763], ["Ga", 0.1673, 0.6617, 0.4514], ["O", 0.0478, 0.3443, 0.7877], ["O", 0.793, 0.8835, 0.7207], ["Ga", 0.3128, 0.3896, 0.562], ["O", 0.2387, 0.0086, 0.3477], ["Ga", 0.6248, 0.6001, 0.8094], ["Ga", 0.2805, 0.8716, 0.5838], ["O", 0.0625, 0.8384, 0.811], ["O", 0.5426, 0.7467, 0.4386], ["O", 0.7223, 0.6709, 0.6432], ["O", 0.1977, 0.2081, 0.5567], ["O", 0.5841, 0.1872, 0.593], ["O", 0.9692, 0.014, 0.3161], ["O", 0.4331, 0.093, 0.4277], ["O", 0.2223, 0.3281, 0.8404], ["Ga", 0.424, 0.3365, 0.704], ["O", 0.3804, 0.9523, 0.6493], ["O", 0.7265, 0.8086, 0.376], ["Ga", 0.0866, 0.1461, 0.4683], ["Ga", 0.8798, 0.51, 0.5636], ["O", 0.1226, 0.0655, 0.744], ["O", 0.0425, 0.283, 0.9088], ["O", 0.4604, 0.4854, 0.6688], ["Ga", 0.3913, 0.039, 0.8392], ["Ga", 0.6183, 0.0514, 0.5611], ["Ga", 0.5546, 0.5688, 0.6097], ["O", 0.7074, 0.5635, 0.387], ["Ga", 0.2165, 0.0639, 0.5418], ["O", 0.4915, 0.8668, 0.7194], ["Ga", 0.5503, 0.2827, 0.5453], ["O", 0.8092, 0.1493, 0.5654], ["Ga", 0.3324, 0.1517, 0.3876], ["O", 0.223, 0.7119, 0.6192], ["Ga", 0.3191, 0.5184, 0.8407], ["Ga", 0.8014, 0.9331, 0.7883], ["O", 0.6388, 0.1743, 0.5019], ["O", 0.1041, 0.6947, 0.3023], ["O", 0.5051, 0.5391, 0.3011], ["O", 0.4676, 0.4869, 0.8389], ["O", 0.5556, 0.5149, 0.4661], ["O", 0.9725, 0.0551, 0.8238], ["O", 0.4184, 0.6061, 0.5856], ["Ga", 0.6243, 0.1514, 0.4312], ["O", 0.1978, 0.9723, 0.5979], ["O", 0.0277, 0.2455, 0.5048], ["Ga", 0.3517, 0.3104, 0.8053], ["O", 0.4178, 0.7565, 0.3371], ["O", 0.2048, 0.8826, 0.5158], ["Ga", 0.3988, 0.5565, 0.7248], ["O", 0.341, 0.8721, 0.8062], ["O", 0.666, 0.9216, 0.5128], ["Ga", 0.8915, 0.6745, 0.8003], ["O", 0.6447, 0.5973, 0.2119], ["O", 0.4813, 0.4021, 0.5741], ["O", 0.9208, 0.5271, 0.3752], ["O", 0.4074, 0.5085, 0.3948], ["O", 0.0578, 0.9904, 0.501], ["O", 0.9717, 0.4735, 0.7085], ["Ga", 0.0326, 0.1738, 0.3582], ["O", 0.2638, 0.2235, 0.441], ["O", 0.393, 0.1447, 0.5188], ["O", 0.9811, 0.7925, 0.3761], ["Ga", 0.646, 0.3911, 0.3603], ["O", 0.3068, 0.6115, 0.6842], ["O", 0.0171, 0.6014, 0.8043], ["O", 0.2909, 0.1256, 0.8256], ["Ga", 0.6454, 0.3392, 0.7965], ["O", 0.9117, 0.2145, 0.6644], ["O", 0.6591, 0.6914, 0.5553], ["O", 0.5668, 0.1555, 0.82], ["Ga", 0.8894, 0.7767, 0.6093], ["Ga", 0.5969, 0.6356, 0.4069], ["O", 0.7132, 0.3002, 0.3924], ["O", 0.2193, 0.4818, 0.3178], ["Ga", 0.0115, 0.8063, 0.5009], ["O", 0.8198, 0.0972, 0.757], ["Y", 0.4433, 0.7245, 0.511], ["O", 0.6314, 0.9281, 0.612], ["Y", 0.7544, 0.9558, 0.4368], ["Ga", 0.7173, 0.1299, 0.8027], ["O", 0.6703, 0.1911, 0.6859], ["O", 0.2096, 0.2377, 0.343], ["Ga", 0.3751, 0.4067, 0.4507], ["O", 0.8325, 0.1878, 0.8556], ["Ga", 0.263, 0.5738, 0.6183], ["Y", 0.0094, 0.1782, 0.595], ["O", 0.0013, 0.789, 0.6582], ["O", 0.1079, 0.1479, 0.6577], ["O", 0.4615, 0.3126, 0.3579], ["Ga", 0.964, 0.4376, 0.7742], ["Ga", 0.5101, 0.134, 0.6532], ["O", 0.3637, 0.6318, 0.785], ["O", 0.7109, 0.4504, 0.5333], ["O", 0.6106, 0.9976, 0.4021], ["O", 0.6339, 0.9258, 0.8127], ["O", 0.3028, 0.457, 0.5004], ["O", 0.8535, 0.6421, 0.7332], ["O", 0.9462, 0.4195, 0.5294], ["O", 0.7849, 0.7657, 0.814], ["O", 0.9782, 0.296, 0.3492], ["O", 0.4361, 0.9202, 0.545], ["Ga", 0.1653, 0.766, 0.7851], ["Ga", 0.8398, 0.241, 0.5076], ["Ga", 0.1519, 0.8319, 0.3548], ["Ga", 0.4604, 0.8278, 0.3976], ["O", 0.3675, 0.8268, 0.4548], ["O", 0.9296, 0.6963, 0.558], ["O", 0.5818, 0.6242, 0.7462], ["O", 0.2176, 0.6264, 0.5128], ["O", 0.1694, 0.763, 0.7184], ["O", 0.3018, 0.6056, 0.8914], ["Ga", 0.2358, 0.6475, 0.3313], ["O", 0.7276, 0.5148, 0.8218], ["Ga", 0.3494, 0.4081, 0.3392], ["Ga", 0.0241, 0.2394, 0.8445], ["Ga", 0.915, 0.5957, 0.3149], ["O", 0.8268, 0.7264, 0.4692], ["Ga", 0.8808, 0.641, 0.4169], ["Ga", 0.6952, 0.5954, 0.5091], ["O", 0.8933, 0.9347, 0.5921], ["Ga", 0.7244, 0.8798, 0.5685], ["Ga", 0.3766, 0.9842, 0.485], ["Y", 0.7025, 0.0058, 0.6858], ["Ga", 0.3261, 0.7899, 0.6829], ["Y", 0.1727, 0.0063, 0.6739], ["Ga", 0.1167, 0.4389, 0.5029], ["O", 0.7291, 0.4543, 0.298], ["H", 0.0574, 0.0291, 0.3061], ["H", 0.1245, 0.4089, 0.3264], ["H", 0.7279, 0.6635, 0.1968], ["H", 0.4957, 0.6192, 0.2989], ["H", 0.1361, 0.3179, 0.9168], ["H", 0.2965, 0.6845, 0.8828], ["H", 0.3252, 0.0225, 0.9197], ["H", 0.803, 0.146, 0.8869]]}, "structure_after_r2scan": {"lattice_angstrom": [[11.424, 0.0, 0.0], [-5.712, 9.894, 0.0], [0.0, 0.0, 27.615]], "sites_fractional": [["W", 0.1786, 0.6274, 0.0546], ["Se", 0.8452, 0.293, 0.9938], ["Se", 0.8448, 0.2938, 0.1148], ["W", 0.3458, 0.9604, 0.0542], ["Se", 0.0125, 0.6267, 0.9935], ["Se", 0.0111, 0.6265, 0.1148], ["W", 0.1782, 0.1277, 0.0544], ["Se", 0.845, 0.7936, 0.9936], ["Se", 0.8451, 0.7934, 0.1143], ["W", 0.3458, 0.4606, 0.0545], ["Se", 0.0117, 0.1277, 0.9936], ["Se", 0.0115, 0.1267, 0.115], ["W", 0.5117, 0.7933, 0.0541], ["Se", 0.1787, 0.4605, 0.995], ["Se", 0.1787, 0.4602, 0.1151], ["W", 0.5117, 0.2935, 0.0542], ["Se", 0.1778, 0.9608, 0.9943], ["Se", 0.1784, 0.9602, 0.1145], ["W", 0.6779, 0.6267, 0.054], ["Se", 0.345, 0.2938, 0.9937], ["Se", 0.3455, 0.2938, 0.1149], ["W", 0.8455, 0.9607, 0.0541], ["Se", 0.5114, 0.6267, 0.9934], ["Se", 0.5119, 0.6274, 0.1146], ["W", 0.6785, 0.1272, 0.0544], ["Se", 0.3447, 0.7929, 0.9939], ["Se", 0.3458, 0.7941, 0.1149], ["W", 0.8453, 0.4601, 0.0539], ["Se", 0.5127, 0.1276, 0.9939], ["Se", 0.5118, 0.1271, 0.1148], ["W", 0.0114, 0.7926, 0.0541], ["Se", 0.6783, 0.46, 0.9935], ["Se", 0.6787, 0.4598, 0.1143], ["W", 0.0114, 0.2931, 0.0545], ["Se", 0.6786, 0.9605, 0.9937], ["Se", 0.6784, 0.96, 0.1146], ["O", 0.7812, 0.316, 0.7848], ["Ga", 0.9143, 0.3651, 0.4004], ["Ga", 0.84, 0.3338, 0.6673], ["O", 0.841, 0.7136, 0.2942], ["O", 0.1969, 0.7239, 0.3888], ["Ga", 0.6714, 0.5707, 0.273], ["O", 0.0109, 0.6789, 0.4636], ["O", 0.1597, 0.4087, 0.5911], ["O", 0.0751, 0.4713, 0.4399], ["O", 0.2956, 0.3651, 0.7436], ["O", 0.9714, 0.0762, 0.4156], ["O", 0.8687, 0.4855, 0.6306], ["Ga", 0.4622, 0.8216, 0.7828], ["Ga", 0.8651, 0.8398, 0.3417], ["Ga", 0.9768, 0.6378, 0.6894], ["Y", 0.0451, 0.2034, 0.7262], ["O", 0.8222, 0.2046, 0.4435], ["O", 0.4951, 0.3304, 0.7671], ["Ga", 0.1064, 0.0199, 0.8078], ["Ga", 0.7395, 0.7099, 0.7102], ["O", 0.3451, 0.9507, 0.8968], ["O", 0.3885, 0.1879, 0.6764], ["Ga", 0.1633, 0.6649, 0.4534], ["O", 0.0452, 0.3449, 0.7858], ["O", 0.7922, 0.8876, 0.7217], ["Ga", 0.3106, 0.394, 0.5626], ["O", 0.2402, 0.0101, 0.3504], ["Ga", 0.6191, 0.6022, 0.81], ["Ga", 0.2763, 0.8752, 0.5847], ["O", 0.058, 0.8402, 0.8108], ["O", 0.5374, 0.7481, 0.44], ["O", 0.7185, 0.6734, 0.6443], ["O", 0.1954, 0.2123, 0.5584], ["O", 0.581, 0.1902, 0.5945], ["O", 0.9559, 0.0165, 0.3167], ["O", 0.4316, 0.0972, 0.4299], ["O", 0.2147, 0.3264, 0.842], ["Ga", 0.4199, 0.3384, 0.706], ["O", 0.3733, 0.9555, 0.6508], ["O", 0.722, 0.8107, 0.3776], ["Ga", 0.0829, 0.1491, 0.4688], ["Ga", 0.8762, 0.5132, 0.5644], ["O", 0.129, 0.0708, 0.7453], ["O", 0.0209, 0.339, 0.8981], ["O", 0.4558, 0.4863, 0.6696], ["Ga", 0.3864, 0.037, 0.8401], ["Ga", 0.615, 0.0549, 0.5625], ["Ga", 0.5507, 0.57, 0.6109], ["O", 0.7035, 0.5661, 0.3881], ["Ga", 0.2125, 0.0677, 0.5429], ["O", 0.4874, 0.8657, 0.7181], ["Ga", 0.5477, 0.2855, 0.5465], ["O", 0.8057, 0.1509, 0.5663], ["Ga", 0.3308, 0.1543, 0.3894], ["O", 0.2215, 0.7156, 0.6195], ["Ga", 0.3105, 0.517, 0.8404], ["Ga", 0.7965, 0.9348, 0.7898], ["O", 0.6358, 0.1781, 0.5035], ["O", 0.0996, 0.6974, 0.3041], ["O", 0.4997, 0.5345, 0.2999], ["O", 0.4608, 0.4893, 0.8389], ["O", 0.5519, 0.5169, 0.4669], ["O", 0.9727, 0.061, 0.8221], ["O", 0.4119, 0.6037, 0.5866], ["Ga", 0.6226, 0.155, 0.4328], ["O", 0.19, 0.9726, 0.5983], ["O", 0.0238, 0.2474, 0.5056], ["Ga", 0.3459, 0.3098, 0.8071], ["O", 0.4127, 0.7618, 0.3389], ["O", 0.2007, 0.8858, 0.5162], ["Ga", 0.3936, 0.5573, 0.7251], ["O", 0.3386, 0.8774, 0.8025], ["O", 0.6619, 0.9236, 0.5138], ["Ga", 0.8867, 0.6761, 0.8019], ["O", 0.6439, 0.5977, 0.2118], ["O", 0.4793, 0.4049, 0.5747], ["O", 0.9173, 0.5308, 0.3769], ["O", 0.4045, 0.5102, 0.3951], ["O", 0.0532, 0.9939, 0.5021], ["O", 0.9608, 0.4736, 0.7102], ["Ga", 0.0292, 0.177, 0.359], ["O", 0.2602, 0.2258, 0.4417], ["O", 0.3893, 0.1474, 0.5208], ["O", 0.9765, 0.7972, 0.3776], ["Ga", 0.6429, 0.394, 0.3614], ["O", 0.2999, 0.6106, 0.6845], ["O", 0.0114, 0.6027, 0.8048], ["O", 0.2881, 0.1266, 0.8285], ["Ga", 0.6405, 0.3392, 0.7987], ["O", 0.9075, 0.2164, 0.6653], ["O", 0.6526, 0.6935, 0.5561], ["O", 0.5624, 0.1566, 0.8228], ["Ga", 0.8868, 0.7803, 0.6108], ["Ga", 0.5928, 0.6381, 0.4079], ["O", 0.7097, 0.3035, 0.3939], ["O", 0.2172, 0.4863, 0.3191], ["Ga", 0.0072, 0.8097, 0.5022], ["O", 0.8133, 0.0986, 0.7586], ["Y", 0.4401, 0.7275, 0.5124], ["O", 0.6268, 0.9306, 0.6131], ["Y", 0.7509, 0.9571, 0.4382], ["Ga", 0.7121, 0.1288, 0.8061], ["O", 0.6662, 0.1931, 0.6876], ["O", 0.2048, 0.2395, 0.3427], ["Ga", 0.3717, 0.4095, 0.4514], ["O", 0.8202, 0.1547, 0.8592], ["Ga", 0.2564, 0.5743, 0.6188], ["Y", 0.0056, 0.1802, 0.5964], ["O", 0.998, 0.7915, 0.6595], ["O", 0.1014, 0.1466, 0.6589], ["O", 0.4582, 0.3148, 0.3595], ["Ga", 0.9604, 0.4388, 0.7758], ["Ga", 0.5064, 0.1365, 0.6547], ["O", 0.3593, 0.6321, 0.7846], ["O", 0.708, 0.4534, 0.5338], ["O", 0.6067, 0.9998, 0.4044], ["O", 0.6263, 0.9227, 0.812], ["O", 0.2995, 0.4603, 0.5009], ["O", 0.8498, 0.6457, 0.7345], ["O", 0.942, 0.4223, 0.5302], ["O", 0.7799, 0.7677, 0.8146], ["O", 0.9755, 0.3001, 0.3511], ["O", 0.4325, 0.9243, 0.5463], ["Ga", 0.1605, 0.7663, 0.7864], ["Ga", 0.8373, 0.2436, 0.5088], ["Ga", 0.1467, 0.8337, 0.3565], ["Ga", 0.4561, 0.831, 0.3993], ["O", 0.3633, 0.8292, 0.4565], ["O", 0.9249, 0.6994, 0.5591], ["O", 0.5779, 0.6257, 0.7465], ["O", 0.2141, 0.6295, 0.5147], ["O", 0.1631, 0.7603, 0.7192], ["O", 0.2705, 0.5975, 0.8878], ["Ga", 0.2317, 0.6508, 0.333], ["O", 0.7211, 0.5166, 0.8219], ["Ga", 0.3461, 0.4092, 0.3396], ["Ga", 0.019, 0.2446, 0.8446], ["Ga", 0.911, 0.5982, 0.3164], ["O", 0.8221, 0.7302, 0.4705], ["Ga", 0.8766, 0.6447, 0.4181], ["Ga", 0.6905, 0.598, 0.5102], ["O", 0.8887, 0.9369, 0.5934], ["Ga", 0.7199, 0.8819, 0.5696], ["Ga", 0.374, 0.9876, 0.4866], ["Y", 0.6992, 0.008, 0.6873], ["Ga", 0.3203, 0.7907, 0.6832], ["Y", 0.1711, 0.0088, 0.6749], ["Ga", 0.1135, 0.4415, 0.5051], ["O", 0.7271, 0.4557, 0.2995], ["H", 0.0353, 0.0329, 0.2985], ["H", 0.1226, 0.4133, 0.3272], ["H", 0.7274, 0.6614, 0.1962], ["H", 0.4861, 0.6101, 0.2925], ["H", 0.1078, 0.413, 0.9073], ["H", 0.3195, 0.6949, 0.8883], ["H", 0.3149, 0.9906, 0.9209], ["H", 0.821, 0.2104, 0.8858]]}, "definitions": "The barrier for holes is the channel's valence edge less the insulator's, and that for electrons is the insulator's conduction edge less the channel's. By our own rule, the glass's valence edge passes over one filled level for every 20 anions, which in oxides usually puts it 0.2 to 0.7 eV under the highest, and with nitrogen can put it further. Its conduction edge passes over up to as many empty levels that are spread over fewer than ten atoms.", "run_times": ["r²SCAN and HSE06 on the channel in our DFT code, 2 runs (3 to 12 atoms): 24 to 45 s each on 16 vCPUs (AMD EPYC, Intel Xeon).", "melt, quench and vibrations of the glass with PET-MAD, 6 runs (120 atoms): 2,027 to 2,249 s each on 4 vCPUs (AMD EPYC).", "r²SCAN relaxation of the glass in our DFT code, 6 runs (120 atoms): 120 to 262 s each on 16 vCPUs (AMD EPYC).", "levels of the glass in our DFT code, once with HSE06 and twice with dielectric-dependent PBE0, 6 runs (120 atoms): 415 to 576 s each on 16 vCPUs (AMD EPYC, Intel Xeon).", "melt and quench of the film with PET-MAD, 16 runs (157 atoms): 1,183 to 3,235 s each on 4 vCPUs (AMD EPYC, Intel Xeon).", "relaxation of the sheet on the film with PET-MAD and D3, 16 runs (193 atoms): 450 to 908 s each on 4 vCPUs (AMD EPYC).", "r²SCAN+rVV10 relaxation of the stack in our DFT code, 16 runs (193 atoms): 82 to 272 s each on 16 vCPUs (AMD EPYC, Intel Xeon)."]}